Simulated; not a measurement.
{"film": "amorphous In–Zn oxide (In:Zn = 1:3)", "defect": "one H in an oxygen vacancy", "method": "Plane-wave PAW DFT in VASP 6.6.1, with the potentials In_d, Ga_d_GW, Zn, O and H, at 450 eV, in a periodic amorphous cell of about 72 metal atoms, made self-consistent at the one k-point (¼, ¼, ¼). Each run begins with a rough one in PBEsol, which in a charged cell gives a BRMIX warning, as it starts from neutral atoms. Every run is a single point at a structure that r²SCAN relaxed in our DFT code, in a cell that a learned potential had quenched. A defect's structure is a minimum from a search about one site. It needn't be the lowest there, nor its charge the stable one. The cell has one defect for about 100 O, and a uniform background cancels any charge. Its O are matched to the perfect film's by the least movement, which also names any vacant site, and a distance from the defect is from the nearest of that site and its H. r²SCAN and LAK are meta-GGAs, and HSE06 is a screened hybrid. A quadrupole coupling, as NMR sees it, is C_Q = eQV_zz/h, where V_zz is the largest principal value in size of the electric field gradient at the nucleus, with the atoms at rest and no spin. η is that tensor's asymmetry, from 0 to 1, and near 1 the sign of C_Q means little. Q is 2.85783 for ²H, −25.58 for ¹⁷O, 772 for ¹¹⁵In, 107 for ⁷¹Ga and 122 for ⁶⁷Zn, in mb (Pyykkö, Mol. Phys. 116, 1328, 2018), the last good to 8%. The cores are frozen, so their polarisation is left out. The atoms described are any H, any hydroxyl's O, the nearest metal to any H on metal and, where electrons are trapped, the nearby metal or pair of metals whose spheres gain most s electrons in r²SCAN. Beside an H, those must also match the metals that hold the electrons in our DFT code. If that leaves no O or no metal, the most changed one is added, which is that within 4 Å whose 1s level the defect moves most, up or down. In, Ga and Zn count as bonded to O within 2.65, 2.35 and 2.5 Å, and to H within 2.45, 2.2 and 2.25, and H to O within 1.3.", "film's_making": "The film is modelled by 7 cubic, periodic and stoichiometric cells of 153 atoms, with no surface and no hydrogen of their own. A learned potential cooled each from a melt, at 30 K/ps from 1,900 to 700 K, at no pressure. Most compositions were cooled more slowly, but those like this one then tend to crystallise. 3 more of this film's cells were dropped for beginning to crystallise. r²SCAN relaxed the cells to zero pressure, though a cube keeps a shear stress of about 1 GPa, and aged them: it put a vacancy (neutral, and +2) or a proton at each O, or a hydride beside each metal atom, relaxed, undid that and relaxed again, and kept any form that was over 0.04 eV lower with no O–O or metal–metal bond. A wider search can still find lower ones. A sputtered or ALD film isn't made so, and its structure may differ.", "known_errors": "Against PySCF's r²SCAN with all electrons in 11 small molecules, the gradients at In, Ga and Zn were on average 10 to 12% too small with the usual potentials, and 2 to 4% with semicore ones, which free the next s and p shells. With either they were about 4% too small at O, and 3% too large at H. In four cells of amorphous InGaZnO₄, semicore potentials raised In's by 10%, Ga's by 9% and Zn's by 4%. No value here is corrected for that. In five defects' cells with the usual potentials, a cutoff of 600 eV or four k-points moved an element's in r²SCAN by under 1% on average. No larger cell was tried, and no second code has repeated a film.", "lab_check": "Against seven measured couplings of Zn, Ga and O in crystalline oxides and hydroxides, r²SCAN's median miss was 20%, which misses our bar of 15%, LAK's 20% and HSE06's 18%. r²SCAN's were 20 to 26% too small at three Ga, 43% at the one Zn, and up to 17% too large at three O. With semicore potentials, which we tried afterwards, its median miss was 18%. We found none at In or H, or in a film.", "series": "Quadrupole couplings: single H atoms in oxygen vacancies in amorphous In–Zn oxide (In:Zn = 1:3)", "cell": {"name": "cell 1, site 94", "atoms_with_no_defect": "In18 Zn54 O81", "side_Å": 12.35, "film's_density_g/cm³": 6.03}, "charge": "−1", "hydrogen_is": "H on metal", "metals_about_the_vacant_site_in_the_perfect_film": "In2Zn", "atoms_within_4_Å_of_the_defect_or_described_below,_by_their_numbers_in_this_cell,_xyz_in_Å": "the vacant site: -1.03 -0.76 0.02; H 152: 0.00 0.00 0.00; Zn 62: 0.05 -0.51 -1.53; Zn 48: 1.35 0.25 1.28; In 11: -1.86 0.74 1.17; In 7: -1.09 -1.94 1.88; O 94: 0.22 1.44 -2.00; O 135: -0.03 0.90 2.44; O 116: 1.06 -1.76 1.62; O 123: -1.05 -1.82 -2.37; Zn 46: -1.93 -2.98 -1.09; Zn 71: 1.12 2.43 -0.55; O 143: 2.58 1.06 -0.04; O 90: 1.84 -1.49 -1.70; O 127: -1.30 -3.72 0.63; O 145: -3.87 0.57 0.30; O 151: -1.78 2.58 -0.31; O 113: -3.67 -2.46 -0.31; Zn 28: 2.10 -2.43 0.08; Zn 35: -4.19 -0.75 -1.18; Zn 29: 2.95 0.06 -1.66; O 110: 0.88 3.31 1.19; Zn 55: -1.22 2.68 -2.27; O 129: -2.87 -2.61 2.82; O 97: 3.06 0.27 2.52", "about_this_form": ["A wider search in r²SCAN has since found a lower form at this site and charge.", "In r²SCAN this form's highest filled level lies over the conduction edge or within 0.3 eV of it, so in a larger cell the band may take its electrons.", "Its H is bonded as at charge +1, and metals nearby trap the two further electrons. Except in Ga-rich films with no In, such forms nearly always lie over their site's form at +1 in HSE06, even with the Fermi level at the conduction edge."], "nuclei": [{"nucleus": "²H of atom 152", "is": "an H on metal", "neighbours_(and_how_many_O_each_metal_has)": "Zn at 1.62 Å (3 O), Zn at 1.87 Å (4 O), In at 2.32 Å (4 O); nearest O at 2.47 and 2.60 Å", "C_Q_MHz": {"r²SCAN": 0.061, "LAK": 0.063, "HSE06": 0.063}, "η": {"r²SCAN": 0.32, "LAK": 0.32, "HSE06": 0.34}}, {"nucleus": "¹⁷O of atom 123", "is": "the most changed O within 4 Å", "neighbours_(and_how_many_O_each_metal_has)": "Zn at 1.90 Å (3 O), Zn at 1.95 Å (4 O), Zn at 2.02 Å (4 O), Zn at 2.16 Å (5 O)", "from_the_defect_Å": 2.62, "in_the_perfect_film": "Zn at 1.92 Å (4 O), Zn at 1.93 Å (4 O), Zn at 1.96 Å (4 O), Zn at 2.02 Å (5 O)", "moved_from_there_Å": 0.25, "in_the_perfect_film_in_r²SCAN": {"C_Q_MHz": 2.1, "η": 0.67}, "C_Q_MHz": {"r²SCAN": 2.72, "LAK": 2.48, "HSE06": 2.84}, "η": {"r²SCAN": 0.38, "LAK": 0.39, "HSE06": 0.36}}, {"nucleus": "⁶⁷Zn of atom 62", "is": "the nearest metal to an H on metal", "neighbours": "O at 1.90, 2.01 and 2.05 Å; H at 1.62 Å; nearest metal Zn at 2.97 Å", "from_the_defect_Å": 1.62, "in_the_perfect_film": "O at 1.92, 1.92, 1.97 and 2.05 Å; nearest metal Zn at 2.95 Å", "moved_from_there_Å": 0.1, "in_the_perfect_film_in_r²SCAN": {"C_Q_MHz": 17.3, "η": 0.47}, "C_Q_MHz": {"r²SCAN": -23.9, "LAK": -24.3, "HSE06": -25.1}, "η": {"r²SCAN": 0.14, "LAK": 0.15, "HSE06": 0.15}}, {"nucleus": "¹¹⁵In of atom 11", "is": "a metal with a share of the trapped electrons", "neighbours": "O at 2.19, 2.21, 2.24 and 2.36 Å; H at 2.32 Å; nearest metal In at 2.88 Å", "from_the_defect_Å": 2.06, "in_the_perfect_film": "O at 2.09, 2.13, 2.16, 2.18, 2.32 and 2.40 Å; nearest metal Zn at 3.11 Å", "moved_from_there_Å": 0.18, "s_electrons_gained_in_r²SCAN": 0.13, "in_the_perfect_film_in_r²SCAN": {"C_Q_MHz": 285, "η": 0.32}, "C_Q_MHz": {"r²SCAN": 232, "LAK": 239, "HSE06": 251}, "η": {"r²SCAN": 0.26, "LAK": 0.34, "HSE06": 0.3}}, {"nucleus": "¹¹⁵In of atom 7", "is": "a metal with a share of the trapped electrons", "neighbours": "O at 2.12, 2.17, 2.19 and 2.29 Å; nearest metal In at 2.88 Å", "from_the_defect_Å": 2.2, "in_the_perfect_film": "O at 2.07, 2.10, 2.10, 2.15 and 2.20 Å; nearest metal In at 3.12 Å", "moved_from_there_Å": 0.34, "s_electrons_gained_in_r²SCAN": 0.1, "in_the_perfect_film_in_r²SCAN": {"C_Q_MHz": 179, "η": 0.87}, "C_Q_MHz": {"r²SCAN": 166, "LAK": 178, "HSE06": 180}, "η": {"r²SCAN": 0.61, "LAK": 0.36, "HSE06": 0.5}}], "other_atoms_within_4_Å": {"columns": "the atom (and its neighbours), its distance from the defect in Å, C_Q in MHz in the perfect film in r²SCAN, the same here in r²SCAN, LAK and HSE06, and η here in r²SCAN", "rows": ["Zn 48 (4 O and 1 H, was 4 O) 1.87 -24.8 -17.8 -18.1 -18.5 0.04", "O 94 (Zn4) 2.47 3.02 2.51 2.42 2.57 0.98", "O 135 (In2Zn2) 2.60 1.25 1.56 1.52 1.81 0.78", "O 116 (In2Zn2) 2.61 -1.40 -1.77 -1.61 -1.87 0.85", "Zn 46 (4 O) 2.64 -20.3 18.2 18.6 18.6 0.81", "Zn 71 (4 O) 2.73 -20.6 -23.7 -24.3 -24.8 0.62", "O 143 (InZn3) 2.79 3.15 2.97 2.82 3.08 0.55", "O 90 (Zn4) 2.91 -2.33 -2.73 -2.68 -2.79 0.27", "O 127 (InZn3) 3.04 -1.82 -2.18 -2.11 -2.23 0.68", "O 145 (In2Zn2) 3.15 1.66 1.84 1.79 1.98 0.57", "O 151 (In2Zn2) 3.15 3.31 3.72 3.59 3.83 0.25", "O 113 (Zn4) 3.16 1.59 1.98 1.94 2.02 0.93", "Zn 28 (4 O) 3.21 -15.0 -14.3 -14.5 -14.8 0.47", "Zn 35 (4 O) 3.38 45.5 48.4 49.4 48.6 0.14", "Zn 29 (4 O) 3.39 -11.2 10.7 11.0 11.1 0.88", "O 110 (InZn3) 3.63 4.44 4.45 4.26 4.57 0.52", "Zn 55 (4 O) 3.72 20.2 18.8 19.1 19.0 0.89", "O 129 (In2Zn2, was In3Zn) 3.83 -0.96 0.94 -0.77 0.99 0.69", "O 97 (In3Zn) 3.97 -1.78 -1.62 -1.49 -1.77 0.46"]}, "run_times": ["r²SCAN ground state, with core levels and field gradients, in VASP, 2 runs (153 atoms): 464 to 590 s each on 16 vCPUs (AMD EPYC).", "LAK ground state, with core levels and field gradients, in VASP (153 atoms): 776 s on 16 vCPUs (AMD EPYC).", "HSE06 ground state, with core levels and field gradients, in VASP (153 atoms): 2,889 s on 16 vCPUs (AMD EPYC)."]}